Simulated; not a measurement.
{"layers_of": "Me-amd", "formula": "C4H9N2", "series": "Only the coverage changes.", "abbreviations": {"Me-amd": "N,N'-dimethylacetamidinate, C4H9N2"}, "face": "CoSi(100)", "about": "Part of a network of reactions for the thermal atomic layer deposition of CoSi on itself. The slab was cut from the crystal at rev-vdW-DF2's lattice (a = 4.419 Å), and is 7.5 Å thick, with its lowest 50% of atoms held and Co and Si outermost. In rev-vdW-DF2 it had the lowest surface energy, by only 1 to 3%, of 29 endings of 6 low-index faces that aren't polar, each in its smallest cell, at chemical potentials midway between those of the film's equilibria with its two neighbouring solids. In rev-vdW-DF2's tests of this slab with Cl, CO and an adatom, a finer k-mesh than the energies' moved an energy of adsorption by up to 0.008 eV (0.5%), a wider cell (where the site was the same) by 0.005 eV (0.3%), and more held layers by 0.01 eV (0.7%), where the percentages are of those energies' mean size. The clean slab has no moment in rev-vdW-DF2, but r²SCAN+rVV10 has a magnetic state that is 20 meV an atom lower, which isn't used.", "method": "Plane-wave PAW DFT in our DFT code. rev-vdW-DF2 made the structures and vibrations, from starts that learned potentials proposed, and r²SCAN+rVV10, optB88-vdW and RPBE are single points on those structures. optB88-vdW is close kin to rev-vdW-DF2, so their agreement shows little. RPBE has no dispersion, so it binds large fragments too weakly, to the slab and to each other. A star marks what is adsorbed. Energies are electronic, with no zero-point energy unless they say so. PET-MAD ran with D3 dispersion. The slab is Co64Si64, with its lowest 64 atoms held, in a cell of 1.56 nm² by 27.5 Å, with a dipole correction. Its k-mesh is 2×2 shifted for structures and 2×2 shifted for energies, which are extrapolated from a Gaussian smearing of 0.2 eV. Each energy had a search for lower electronic states. rev-vdW-DF2's also tested for a magnet, and the other methods have spin only where it found one. Each layer is the lowest that was found with every copy whole and touching the slab, and with no atom of the slab over about 1.8 Å from its site. It has to repeat with the cell, so an order that doesn't fit is missed. Copies may not come within bonding distance, of about 1.25 single bonds, except by metal, Si or B atoms, or as bare P. Nothing here tests a layer against breaking up, or against a compound of the film. The cell holds only a few copies, and some counts can't pack evenly in it. So where the binding jumps, and by how much, depends on the cell as well as on the ligand. ", "known_errors": ["Against 9 binding energies of H, O and small molecules on Ru, Rh and Ir, derived from measurements, the mean absolute error was 0.33 eV (29% of the mean size) in rev-vdW-DF2, 0.49 (43%) in r²SCAN+rVV10, 0.33 (29%) in optB88-vdW and 0.29 (25%) in RPBE. In rev-vdW-DF2, all of them were too strong. RPBE's error is mostly that of NH₃ and two alkanes, which it binds too weakly or not at all. In rev-vdW-DF2, 7 differences between them of over 0.2 eV (0.61 on average) were 25% off, and 100% had the right sign. So rev-vdW-DF2 missed our pass mark (0.2 eV and 25%, with differences under 50% off and 85% right in sign). Trends between faces are barely tested. No measured case had a halogen, a precursor or a large ligand, or was on Mo or a compound.", "Against the 7 densest layers seen in vacuum on Ru and Rh, the mean absolute error was 0.10 of a layer (17% of the mean size) in rev-vdW-DF2, 0.14 (23%) in r²SCAN+rVV10, 0.10 (17%) in optB88-vdW and 0.08 (14%) in RPBE. Ours end where one more molecule binds by under 30 kT, partly at assumed temperatures, and Cl's and Br's were 56% and 31% too dense in rev-vdW-DF2, though slow sticking may limit the measured ones. Against 2 measured falls of binding with coverage on Ru, the mean absolute error was 0.18 eV (41% of the mean size) in rev-vdW-DF2, 0.15 (34%) in r²SCAN+rVV10, 0.18 (40%) in optB88-vdW and 0.07 (16%) in RPBE. So rev-vdW-DF2 met our pass mark (20% in the layers, and 0.2 eV and 50% in the falls). No measured case was of a large ligand, or on Mo or a compound.", "For 42 random fragments and faces, a search twice as long from another seed differed by 0.010 eV a copy on average over 216 counts (4% of their mean change with coverage), and 0.24 at worst, where no atom of the slab had moved by over 0.8 Å. Where one had, it was 0.037 eV a copy on average over 69 counts (11% of their mean change with coverage), and 0.23 at worst.", "In 54 random cases with no spin in the narrower cells, VASP's r²SCAN+rVV10 gave the changes in a copy's mean energy with coverage within 0.011 eV of this program's on average (2.4% of their mean size), and 0.05 eV at worst."], "search": "At each count the learned potential PET-MAD began 48 to 112 relaxations, of ordered and random arrangements and of changes to the lowest. Another learned potential also ranked the lowest, with short anneals. DFT relaxed up to 4 of each count, and a lower one may exist.", "reaction": "4 CH4(g) + 2 NH3(g) → Me-amd* + 6.5 H2(g)", "how_to_read": "A further copy's energy is the mean for those added since the row before. Structures have z from the clean slab's highest atom, and leave out H. Distances between copies leave out H.", "clean_face_in_rev-vdW-DF2": {"sides_Å": [[12.5, 0.0], [0.0, 12.5]], "repeats_of_its_smallest_cell": 8, "work_function_eV": 4.79, "highest_atoms_Å": "Si 10.94 6.82 -2.17; Si 4.69 6.82 -2.17; Si 7.82 3.70 -2.17; Si 10.94 0.57 -2.17; Si 1.57 3.70 -2.17; Si 4.69 0.57 -2.17; Si 7.82 9.95 -2.17; Si 1.57 9.95 -2.17; Co 8.74 7.79 -2.16; Co 2.49 7.79 -2.16; Co 5.61 4.66 -2.16; Co 8.73 1.54 -2.16; Co 11.86 4.66 -2.16; Co 2.49 1.54 -2.16; Co 5.61 10.91 -2.16; Co 11.86 10.91 -2.16; Co 7.86 5.62 -0.86; Co 1.61 5.62 -0.86; Co 4.73 2.49 -0.86; Co 7.86 11.87 -0.86; Co 10.98 2.49 -0.86; Co 1.61 11.87 -0.86; Co 4.73 8.74 -0.86; Co 10.98 8.74 -0.86; Si 9.98 4.67 -0.64; Si 3.73 4.67 -0.64; Si 6.86 1.55 -0.64; Si 9.98 10.92 -0.64; Si 0.61 1.55 -0.64; Si 3.73 10.92 -0.64; Si 6.86 7.80 -0.64; Si 0.61 7.80 -0.64; Si 9.47 7.20 0.00; Si 3.22 7.20 0.00; Si 6.35 4.07 0.00; Si 9.47 0.95 0.00; Si 0.10 4.07 0.00; Si 3.22 0.95 0.00; Si 6.35 10.32 0.00; Si 0.10 10.32 0.00; Co 11.59 6.20 -0.07; Co 5.34 6.20 -0.06; Co 8.46 3.08 -0.06; Co 11.59 12.45 -0.06; Co 2.21 3.08 -0.06; Co 5.34 12.45 -0.06; Co 8.46 9.32 -0.06; Co 2.21 9.32 -0.06"}, "layers": [{"copies": 1, "per_nm²": 0.6, "each_further_copy_eV": {"rev-vdW-DF2": 2.39, "r²SCAN+rVV10": 2.79, "optB88-vdW": 2.26, "RPBE": 4.34, "range": "2.08 eV, 71% of their mean size (0.53 eV without RPBE)", "signs": "agree"}, "in_rev-vdW-DF2": {"copies_by_their_bonds": {"N to 1 Co; N to 1 Si": 1}, "bonds_to_the_slab_Å": {"N–Co": "1.92", "N–Si": "1.83"}, "mean_bader_charge_e": -0.64, "work_function_eV": 3.95, "largest_move_of_a_slab_atom_Å": 0.15, "structure_Å": "C 12.84 0.13 2.72; N 11.59 0.23 1.97; C 10.50 0.62 2.63; C 10.56 0.89 4.11; N 9.34 0.80 1.95; C 8.08 0.96 2.68"}}, {"copies": 2, "per_nm²": 1.3, "each_further_copy_eV": {"rev-vdW-DF2": 2.44, "r²SCAN+rVV10": 2.85, "optB88-vdW": 2.26, "RPBE": 4.57, "range": "2.31 eV, 76% of their mean size (0.59 eV without RPBE)", "signs": "agree"}, "mean_of_all_copies_eV": {"rev-vdW-DF2": 2.41, "r²SCAN+rVV10": 2.82, "optB88-vdW": 2.26, "RPBE": 4.46}, "in_rev-vdW-DF2": {"copies_by_their_bonds": {"N to 1 Co; N to 1 Si": 2}, "bonds_to_the_slab_Å": {"N–Co": "1.93", "N–Si": "1.84"}, "to_the_nearest_other_copy_Å": "3.64", "mean_bader_charge_e": -0.67, "work_function_eV": 3.39, "largest_move_of_a_slab_atom_Å": 0.16, "structure_Å": "C 8.07 7.24 2.67; N 9.33 7.05 1.95; C 10.50 6.90 2.62; C 10.57 7.24 4.09; N 11.57 6.49 1.96; C 12.83 6.41 2.71; C 9.70 3.16 2.74; N 8.46 3.32 1.98; C 7.37 3.67 2.64; C 7.36 3.79 4.15; N 6.22 3.89 1.96; C 4.96 4.05 2.69"}}, {"copies": 3, "per_nm²": 1.9, "each_further_copy_eV": {"rev-vdW-DF2": 2.49, "r²SCAN+rVV10": 2.91, "optB88-vdW": 2.3, "RPBE": 4.65, "range": "2.35 eV, 76% of their mean size (0.61 eV without RPBE)", "signs": "agree"}, "mean_of_all_copies_eV": {"rev-vdW-DF2": 2.44, "r²SCAN+rVV10": 2.85, "optB88-vdW": 2.28, "RPBE": 4.52}, "in_rev-vdW-DF2": {"copies_by_their_bonds": {"N to 1 Co; N to 1 Si": 3}, "bonds_to_the_slab_Å": {"N–Co": "1.93", "N–Si": "1.84 to 1.85"}, "to_the_nearest_other_copy_Å": "3.64 to 3.67", "mean_bader_charge_e": -0.7, "work_function_eV": 2.98, "largest_move_of_a_slab_atom_Å": 0.16, "structure_Å": "C -1.29 10.29 2.69; N -0.03 10.13 1.96; C 1.12 9.89 2.65; C 1.11 9.99 4.15; N 2.21 9.55 1.98; C 3.45 9.35 2.74; C 1.83 0.96 2.69; N 3.09 0.77 1.97; C 4.24 0.57 2.64; C 4.28 0.77 4.14; N 5.33 0.19 1.98; C 6.57 0.05 2.74; C 4.96 4.16 2.67; N 6.21 3.93 1.95; C 7.38 3.79 2.62; C 7.46 4.15 4.08; N 8.45 3.36 1.96; C 9.71 3.27 2.71"}}, {"copies": 4, "per_nm²": 2.6, "each_further_copy_eV": {"rev-vdW-DF2": 2.51, "r²SCAN+rVV10": 2.94, "optB88-vdW": 2.27, "RPBE": 4.9, "range": "2.63 eV, 83% of their mean size (0.67 eV without RPBE)", "signs": "agree"}, "mean_of_all_copies_eV": {"rev-vdW-DF2": 2.46, "r²SCAN+rVV10": 2.87, "optB88-vdW": 2.27, "RPBE": 4.62}, "in_rev-vdW-DF2": {"copies_by_their_bonds": {"N to 1 Co; N to 1 Si": 4}, "bonds_to_the_slab_Å": {"N–Co": "1.93", "N–Si": "1.85"}, "to_the_nearest_other_copy_Å": "3.66", "mean_bader_charge_e": -0.72, "work_function_eV": 2.69, "largest_move_of_a_slab_atom_Å": 0.16, "structure_Å": "C 4.97 10.39 2.69; N 6.22 10.14 1.97; C 7.37 9.93 2.65; C 7.40 10.12 4.14; N 8.45 9.54 1.98; C 9.69 9.36 2.74; C 6.57 6.23 2.74; N 5.33 6.42 1.98; C 4.25 6.80 2.65; C 4.28 7.00 4.14; N 3.09 7.02 1.97; C 1.85 7.26 2.69; C 8.10 1.01 2.69; N 9.34 0.77 1.97; C 10.50 0.55 2.65; C 10.53 0.75 4.14; N 11.58 0.17 1.98; C 12.82 -0.02 2.74; C -1.28 4.14 2.69; N -0.03 3.90 1.97; C 1.12 3.68 2.65; C 1.15 3.87 4.14; N 2.20 3.29 1.98; C 3.44 3.11 2.74"}}, {"copies": 5, "per_nm²": 3.2, "each_further_copy_eV": {"rev-vdW-DF2": 3.81, "r²SCAN+rVV10": 4.23, "optB88-vdW": 3.63, "RPBE": 7.28, "range": "3.65 eV, 77% of their mean size (0.60 eV without RPBE)", "signs": "agree"}, "mean_of_all_copies_eV": {"rev-vdW-DF2": 2.73, "r²SCAN+rVV10": 3.14, "optB88-vdW": 2.55, "RPBE": 5.15}, "in_rev-vdW-DF2": {"copies_by_their_bonds": {"N to 1 Co; N to 1 Si": 5}, "bonds_to_the_slab_Å": {"N–Co": "1.93 to 1.97", "N–Si": "1.85 to 1.87"}, "to_the_nearest_other_copy_Å": "2.94 to 3.18", "mean_bader_charge_e": -0.73, "work_function_eV": 2.56, "largest_move_of_a_slab_atom_Å": 0.19, "structure_Å": "C 12.74 9.03 2.76; N 12.36 10.21 2.00; C 12.15 11.38 2.66; C 12.19 11.35 4.17; N 11.91 12.48 1.96; C 11.85 13.76 2.65; C 8.20 4.15 2.76; N 8.58 2.97 1.99; C 8.76 1.83 2.65; C 8.61 1.80 4.16; N 9.05 0.71 1.96; C 9.08 -0.58 2.63; C 5.41 8.94 2.62; N 5.85 10.16 1.95; C 5.77 11.34 2.63; C 5.83 11.27 4.14; N 5.64 12.45 1.93; C 5.71 13.77 2.54; C 3.03 4.24 2.68; N 2.62 3.05 1.96; C 2.68 1.90 2.63; C 2.72 1.90 4.14; N 2.74 0.74 1.94; C 2.75 -0.53 2.64; C 8.39 7.86 2.72; N 9.44 7.15 1.99; C 10.45 6.58 2.68; C 10.36 6.47 4.18; N 11.50 6.12 2.01; C 12.62 5.60 2.77"}}, {"copies": 6, "per_nm²": 3.8, "each_further_copy_eV": {"rev-vdW-DF2": 3.62, "r²SCAN+rVV10": 3.98, "optB88-vdW": 3.41, "RPBE": 7.07, "range": "3.66 eV, 81% of their mean size (0.57 eV without RPBE)", "signs": "agree"}, "mean_of_all_copies_eV": {"rev-vdW-DF2": 2.88, "r²SCAN+rVV10": 3.28, "optB88-vdW": 2.69, "RPBE": 5.47}, "in_rev-vdW-DF2": {"copies_by_their_bonds": {"N to 1 Co; N to 1 Si": 6}, "bonds_to_the_slab_Å": {"N–Co": "1.94 to 1.97", "N–Si": "1.86 to 1.88"}, "to_the_nearest_other_copy_Å": "2.91 to 2.99", "mean_bader_charge_e": -0.73, "work_function_eV": 2.39, "largest_move_of_a_slab_atom_Å": 0.21, "structure_Å": "C 2.78 3.96 2.82; N 2.51 2.79 2.01; C 2.60 1.62 2.64; C 2.53 1.56 4.14; N 2.76 0.52 1.89; C 2.84 -0.81 2.49; C 8.48 8.04 2.68; N 9.43 7.19 1.99; C 10.42 6.60 2.70; C 10.32 6.55 4.21; N 11.44 6.09 2.04; C 12.49 5.43 2.80; C 5.65 9.21 2.78; N 5.94 10.39 2.00; C 5.85 11.60 2.62; C 5.97 11.61 4.13; N 5.66 12.67 1.88; C 5.65 14.00 2.45; C 2.23 8.04 2.68; N 3.18 7.19 1.99; C 4.17 6.60 2.70; C 4.07 6.55 4.21; N 5.19 6.09 2.04; C 6.24 5.42 2.80; C 9.03 3.96 2.82; N 8.76 2.79 2.01; C 8.85 1.62 2.64; C 8.79 1.56 4.14; N 9.02 0.52 1.89; C 9.09 -0.81 2.48; C 11.90 9.21 2.78; N 12.19 10.39 2.00; C 12.10 11.60 2.62; C 12.21 11.61 4.13; N 11.91 12.67 1.88; C 11.90 14.00 2.45"}}, {"copies": 7, "per_nm²": 4.5, "each_further_copy_eV": {"rev-vdW-DF2": 8.8, "r²SCAN+rVV10": 9.28, "optB88-vdW": 8.59, "RPBE": 11.85, "range": "3.26 eV, 34% of their mean size (0.69 eV without RPBE)", "signs": "agree"}, "mean_of_all_copies_eV": {"rev-vdW-DF2": 3.72, "r²SCAN+rVV10": 4.14, "optB88-vdW": 3.53, "RPBE": 6.38}, "in_rev-vdW-DF2": {"copies_by_their_bonds": {"N to 1 Co; N to 1 Si": 4, "H to 1 Co; N to 1 Co; N to 1 Si": 1, "C to 1 Co; H to 1 Co; N to 1 Si": 1, "N to 1 Si": 1}, "bonds_to_the_slab_Å": {"C–Co": "2.29", "H–Co": "1.65 to 1.80", "N–Co": "1.93 to 2.00", "N–Si": "1.83 to 1.98"}, "to_the_nearest_other_copy_Å": "2.70 to 2.93", "mean_bader_charge_e": -0.73, "work_function_eV": 2.64, "largest_move_of_a_slab_atom_Å": 0.4, "structure_Å": "C 1.47 3.89 2.55; N 2.09 2.77 1.90; C 2.37 1.69 2.59; C 2.19 1.56 4.09; N 2.86 0.64 1.92; C 2.94 -0.63 2.58; C 9.04 8.80 2.18; N 9.37 7.41 1.87; C 10.35 6.93 2.68; C 10.13 7.00 4.17; N 11.43 6.40 2.15; C 12.46 6.14 3.15; C 2.88 8.97 2.09; N 2.98 7.54 2.21; C 3.12 7.05 3.50; C 3.00 8.02 4.68; N 3.30 5.79 3.73; C 3.19 5.27 5.07; C 6.03 8.70 2.56; N 5.96 9.98 1.88; C 5.87 11.11 2.60; C 5.86 10.99 4.11; N 5.78 12.27 1.96; C 5.92 13.46 2.76; C 6.88 6.47 4.85; N 6.66 6.05 3.48; C 6.33 4.82 3.32; C 6.31 3.86 4.50; N 5.93 4.28 2.08; C 4.62 3.65 2.22; C 9.22 4.17 2.67; N 8.82 2.95 1.99; C 8.94 1.81 2.63; C 9.17 1.74 4.13; N 8.94 0.68 1.90; C 8.83 -0.62 2.54; C 12.42 9.18 2.80; N 12.28 10.36 1.99; C 12.06 11.54 2.61; C 12.04 11.54 4.13; N 11.83 12.60 1.87; C 11.84 13.94 2.41"}}, {"copies": 8, "per_nm²": 5.1, "each_further_copy_eV": {"rev-vdW-DF2": 10.41, "r²SCAN+rVV10": 10.36, "optB88-vdW": 10.74, "RPBE": 16.63, "range": "6.27 eV, 52% of their mean size (0.38 eV without RPBE)", "signs": "agree"}, "mean_of_all_copies_eV": {"rev-vdW-DF2": 4.56, "r²SCAN+rVV10": 4.92, "optB88-vdW": 4.43, "RPBE": 7.66}, "in_rev-vdW-DF2": {"copies_by_their_bonds": {"N to 1 Co; N to 1 Si": 8}, "bonds_to_the_slab_Å": {"N–Co": "1.89 to 1.96", "N–Si": "1.85 to 1.96"}, "to_the_nearest_other_copy_Å": "2.59 to 2.60", "mean_bader_charge_e": -0.72, "work_function_eV": 2.21, "largest_move_of_a_slab_atom_Å": 0.28, "structure_Å": "C 9.91 9.76 2.16; N 8.55 9.62 1.80; C 7.58 9.82 2.67; C 7.79 9.85 4.18; N 6.34 9.95 2.18; C 5.28 9.97 3.15; C 3.66 3.51 2.16; N 2.30 3.37 1.80; C 1.33 3.57 2.67; C 1.54 3.60 4.18; N 0.09 3.70 2.18; C -0.97 3.72 3.15; C 2.92 6.08 3.17; N 2.91 7.13 2.19; C 2.77 8.37 2.67; C 2.80 8.59 4.18; N 2.57 9.34 1.80; C 2.70 10.70 2.16; C 9.17 -0.17 3.17; N 9.16 0.88 2.19; C 9.02 2.12 2.67; C 9.05 2.34 4.18; N 8.82 3.09 1.80; C 8.95 4.45 2.16; C 12.59 9.02 2.67; N 12.45 10.22 1.94; C 12.21 11.33 2.64; C 12.33 11.27 4.16; N 11.86 12.40 1.98; C 11.73 13.60 2.74; C 6.34 2.77 2.67; N 6.20 3.97 1.94; C 5.96 5.08 2.64; C 6.08 5.02 4.16; N 5.61 6.15 1.98; C 5.48 7.35 2.74; C 6.55 0.02 2.75; N 5.35 0.14 1.98; C 4.28 0.51 2.64; C 4.22 0.62 4.15; N 3.18 0.74 1.93; C 1.98 0.89 2.66; C 12.80 6.27 2.75; N 11.60 6.39 1.98; C 10.53 6.76 2.64; C 10.47 6.87 4.15; N 9.43 6.99 1.93; C 8.23 7.14 2.66"}}], "denser_layers": "The search stopped once further copies bound over 3.5 eV more weakly than a lone one on PET-MAD. Beyond 6 in the cell further copies bind over 3.5 eV more weakly than a lone one in rev-vdW-DF2, so those rows are forced packings. A real layer may saturate well before that.", "lower_structures": ["In rev-vdW-DF2, with 7 in the cell, a start in which a copy rose out of contact with the slab ended 1.82 eV a cell lower, so that layer is at best metastable."], "run_times": ["a search for a fragment's layers with the learned potential PET-MAD (248 atoms): 10,028 s on 16 vCPUs (AMD EPYC).", "anneals by molecular dynamics, and relaxations with a learned potential, and not DFT, 8 runs (143 to 248 atoms): 34 to 101 s each on one shared H100.", "relaxations with a learned potential, and not DFT, 8 runs (143 to 248 atoms): 1 to 4 s each on one shared H100.", "rev-vdW-DF2 relaxation of a slab in our DFT code, 34 runs (128 to 248 atoms): 64 to 1,159 s each on 16 vCPUs (AMD EPYC, Intel Xeon).", "rev-vdW-DF2 single point on a slab in our DFT code, with a search for lower electronic states, 10 runs (128 to 248 atoms): 39 to 3,570 s each on 16 vCPUs (AMD EPYC).", "r²SCAN+rVV10 single point on a slab in our DFT code, with a search for lower electronic states, 9 runs (128 to 248 atoms): 226 to 589 s each on 16 vCPUs (AMD EPYC, Intel Xeon).", "optB88-vdW single point on a slab in our DFT code, with a search for lower electronic states, 9 runs (128 to 248 atoms): 64 to 119 s each on 16 vCPUs (AMD EPYC).", "RPBE single point on a slab in our DFT code, with a search for lower electronic states, 9 runs (128 to 248 atoms): 42 to 107 s each on 16 vCPUs (AMD EPYC)."]}